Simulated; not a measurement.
{"formula": "HfTaAs", "space_group": "Pnma", "property": "electric field gradients and quadrupole couplings", "method": {"name": "r²SCAN", "program": "dft", "known_error": "In our tests on 74 crystals, 83 quadrupole couplings of various elements lay typically 10% from the measured ones, and within 25% four times in five, though small ones can be far off."}, "notes": ["The gradients are for atoms at rest. Vzz is the tensor's principal value of largest size. A coupling is the size of eQVzz/h, for the isotope's tabulated quadrupole moment Q (Stone, IAEA, INDC(NDS)-0833, 2021).", "Spin–orbit coupling is left out, which can move the gradients at and beside Hf and Ta. In our tests it moved some heavy elements' by next to nothing, and Bi's in Bi₂Se₃ by over half."], "caution": "Some of these results are doubtful; see the notes after them.", "values": {"sites": {"Hf": {"Vzz_1e21_V_per_m2": 5.67, "asymmetry": 0.59, "isotope": "177Hf", "quadrupole_coupling_size_MHz": 462, "highest_NQR_line_MHz": 95.5}, "Ta": {"Vzz_1e21_V_per_m2": -15.0, "asymmetry": 0.53, "isotope": "181Ta", "quadrupole_coupling_size_MHz": 1147, "highest_NQR_line_MHz": 239}, "As": {"Vzz_1e21_V_per_m2": 5.74, "asymmetry": 0.44, "Vzz_axis": "at 85° to its shortest bond (to Ta)", "isotope": "75As", "quadrupole_coupling_size_MHz": 43.2, "highest_NQR_line_MHz": 22.3}}}, "structure": {"cell": {"a": 7.027, "b": 3.569, "c": 8.513}, "sites": [["Hf", "4c", 0.0379, 0.25, 0.165], ["Ta", "4c", 0.1378, 0.25, 0.5599], ["As", "4c", 0.2585, 0.25, 0.8546]], "relaxed_in": "r²SCAN", "starting_structure": "a calculated one from the Open Quantum Materials Database"}, "ground_state": {"method": "r²SCAN", "program": "dft", "energy_above_hull_meV_per_atom": 0, "magnetic_order": "none"}, "notes_on_the_results": {"notes": ["By Löwdin's projections, As's p orbital along the axis of Vzz holds 1.22 electrons, and the two across it 1.25 each on average. These counts move charge from anions to cations, so they compare only between sites with like neighbours, and to about 0.03 electron. In our tests an imbalance of under 0.2 electron followed the gradient poorly.", "At Hf and Ta, a coarser mesh of k-points may change the gradient by up to a quarter, or by 0.04 × 10²¹ V/m² where it is small."]}, "run_times": {"this_property": ["r²SCAN single point with electric field gradients (12 atoms, 910 k-points): 23 s on 16 vCPUs (AMD EPYC).", "r²SCAN single point with electric field gradients (12 atoms, 400 k-points): 46 s on 4 vCPUs (AMD EPYC).", "r²SCAN single point (12 atoms, 400 k-points): 60 s on 4 vCPUs (AMD EPYC).", "Together these used 13 vCPU-minutes."]}}